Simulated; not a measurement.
{"formula": "La2Au3Al4Si", "space_group": "P-4m2", "property": "plasma frequency and Fermi velocity", "method": {"name": "r²SCAN", "program": "The DFT code and BoltzTraP2 26.3.1", "known_error": "In our tests on 28 metals, its plasma frequencies missed the measured ones by 13% in the median and were mostly too high, most of all in the magnets Fe and FeSn, at 1.7 and 2.6 times the measured."}, "notes": ["BoltzTraP2 interpolated the bands from 654 irreducible k-points. The sums over the Fermi surface are at 300 K, without spin–orbit coupling. The plasma frequency is Drude's, unscreened. All electrons are taken to have one mean free path λ, which isn't calculated. Correlations that make electrons heavier are left out."], "values": {"plasma_frequency_eV": 4.11, "rms_fermi_velocity_1e5_m_per_s": 6.08, "resistivity_times_mean_free_path_1e-16_ohm_m2": 18.6, "lowest_plasma_frequency_eV": 2.93, "highest_plasma_frequency_eV": 4.58, "resistivity_times_mean_free_path_along_best_axis_1e-16_ohm_m2": 15.2, "resistivity_times_mean_free_path_along_worst_axis_1e-16_ohm_m2": 34.0}, "structure": {"cell": {"a": 4.427, "c": 10.438}, "sites": [["La", "2g", 0, 0.5, 0.2454], ["Au", "1a", 0, 0, 0], ["Au", "2g", 0, 0.5, 0.6298], ["Al", "1c", 0.5, 0.5, 0.5], ["Al", "1d", 0, 0, 0.5], ["Al", "2g", 0, 0.5, 0.8702], ["Si", "1b", 0.5, 0.5, 0]], "relaxed_in": "r²SCAN", "starting_structure": "a calculated one from the Alexandria database"}, "ground_state": {"method": "r²SCAN", "program": "dft", "energy_above_hull_meV_per_atom": 28, "magnetic_order": "none"}, "notes_on_the_results": {"notes": ["The plasma frequency is 4.58 eV in the ab plane and 2.93 along c, with a root mean square of 4.11. On their own k-mesh, these sums have 0.36 states per eV and atom at the Fermi level.", "The resistivity times λ is 15.2 × 10⁻¹⁶ Ω m² in the ab plane and 34.0 along c, with a harmonic mean of 18.6."]}, "run_times": {"this_property": ["r²SCAN single point with band energies (10 atoms, 256 k-points, bands at 50 k-points): 24 s on 4 vCPUs (AMD EPYC).", "r²SCAN single point with band energies, 6 runs (10 atoms, 256 k-points): from 12 s (bands at 105 k-points) to 24 s (bands at 654 k-points) on 16 vCPUs (AMD EPYC), summing to 2.0 min.", "BoltzTraP2, band interpolation and Boltzmann transport, 4 runs (10 atoms): from 3 s (4 bands, 50 irreducible k-points) to 6 s (5 bands, 654 irreducible k-points) on 4 vCPUs (AMD EPYC), summing to 17 s.", "Together these used 34 vCPU-minutes."]}}